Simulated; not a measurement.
{"series": "Core levels after adsorption of OH on the metals, nitrides and oxides that meet in selective deposition", "what_changes": "the surface", "about": "These values are gathered from the members' own records, and the series may have further members that aren't given here. A pair of members is compared in the methods that have both. The methods disagree on it if two put it in opposite orders, each by more than any stated margin, and it's otherwise too close to tell if one is within that margin. Signs are counted likewise. A percentage is null where the mean size is within the margin. Agreement between methods doesn't show that they're right.", "quantities": [{"quantity": "O 1s binding energy from the Fermi level, in eV", "methods_and_checks": ["Plane-wave PAW DFT in VASP 6.6.1, as the difference of total energies with and without a core hole, corrected on a surface for the hole's periodic images. Each functional takes the same structure, which r²SCAN+rVV10 in our DFT code relaxed, mostly from a learned potential's proposal. Each element's binding energies are tied to one measured line, so the functionals' agreement on their size shows little, and it's their changes between members that test them. The runs have a frozen core, and on our test molecules r²SCAN's 2p shifts of Al, Si, P and S were on average 6 to 7% larger than all-electron PySCF's, by up to 0.6 eV, and some metals' were off by as large a share or more. A small shift whose initial- and final-state parts nearly cancel can be off by a larger one. A member with unlike atoms of an element gives the sort that its note names. Unless the quantity names an element, that atom can be of another element from one member to the next, as the one that binds comes first. Outside metals each face has its own zero, its vacuum level, so a change of binding energy between faces includes that of their potentials, and spectra wouldn't show it as it stands. Members can differ in their site and coverage, and their own records have the known errors."], "members": [{"member": "bare Cu(111)", "note": "1s of O in OH, bonded to H, and to 3 Cu of the surface", "r²SCAN": 531.16, "RPBE": 531.17, "PBEsol": 531.29}, {"member": "bare Co(0001)", "note": "1s of O in OH, bonded to H, and to 3 Co of the surface", "r²SCAN": 531.6, "RPBE": 531.67, "PBEsol": 531.81}, {"member": "bare Mo(110)", "note": "1s of O in OH, bonded to H, and to 3 Mo of the surface", "r²SCAN": 532.4, "RPBE": 532.36, "PBEsol": 532.51}, {"member": "Mo(110), with half a layer of O in threefold hollows (2×1)", "note": "1s of O in OH, bonded to H, and to 3 Mo of the surface", "r²SCAN": 532.12, "RPBE": 532.09, "PBEsol": 532.25}, {"member": "bare W(110)", "note": "1s of O in OH, bonded to H, and to 3 W of the surface; its sort is unchecked against measurements", "r²SCAN": 532.71, "RPBE": 532.68, "PBEsol": 532.82}, {"member": "bare TiN(100)", "note": "1s of O in OH, bonded to H, and to Ti of the surface; its sort is unchecked against measurements", "r²SCAN": 531.18, "RPBE": 531.08, "PBEsol": 531.12}, {"member": "TiN(111), with a full layer of O in the places of the next N, and H on one O in three", "note": "1s of O in OH, bonded to H, and to Ti of the surface; its sort is unchecked against measurements", "r²SCAN": 532.43, "RPBE": 532.24, "PBEsol": 532.33}], "agreement": {"margin": 0.1, "all methods": {"on_each_member's_sign": {"agree": 7, "disagree": 0}, "on_each_pair's_order": {"agree": 18, "disagree": 0, "too_close_to_tell": 3}}, "RPBE against r²SCAN": {"on_each_member's_sign": {"agree": 7, "disagree": 0}, "on_each_pair's_order": {"agree": 19, "disagree": 0, "too_close_to_tell": 2}, "mean_difference": -0.0443, "mean_absolute_difference_as_percent_of_the_mean_size": 0.0, "mean_absolute_difference_in_changes_between_members_as_percent_of_their_mean_size": 12.7}, "PBEsol against r²SCAN": {"on_each_member's_sign": {"agree": 7, "disagree": 0}, "on_each_pair's_order": {"agree": 18, "disagree": 0, "too_close_to_tell": 3}, "mean_difference": 0.0757, "mean_absolute_difference_as_percent_of_the_mean_size": 0.0, "mean_absolute_difference_in_changes_between_members_as_percent_of_their_mean_size": 16.7}}}, {"quantity": "shift from the substrate's own line, of a surface atom that the species has changed, in eV", "methods_and_checks": ["Plane-wave PAW DFT in VASP 6.6.1, as the difference of total energies with and without a core hole, corrected on a surface for the hole's periodic images. Each functional takes the same structure, which r²SCAN+rVV10 in our DFT code relaxed, mostly from a learned potential's proposal. Each element's binding energies are tied to one measured line, so the functionals' agreement on their size shows little, and it's their changes between members that test them. The runs have a frozen core, and on our test molecules r²SCAN's 2p shifts of Al, Si, P and S were on average 6 to 7% larger than all-electron PySCF's, by up to 0.6 eV, and some metals' were off by as large a share or more. A small shift whose initial- and final-state parts nearly cancel can be off by a larger one. A member with unlike atoms of an element gives the sort that its note names. Unless the quantity names an element, that atom can be of another element from one member to the next, as the one that binds comes first. Outside metals each face has its own zero, its vacuum level, so a change of binding energy between faces includes that of their potentials, and spectra wouldn't show it as it stands. Members can differ in their site and coverage, and their own records have the known errors."], "members": [{"member": "bare Cu(111)", "note": "2p3/2 of surface Cu bonded to 9 Cu, and to O of the species", "r²SCAN": -0.42, "RPBE": -0.42, "PBEsol": -0.41}, {"member": "bare Co(0001)", "note": "2p3/2 of surface Co bonded to 9 Co, and to O of the species; its own record has a doubt", "r²SCAN": -0.09, "RPBE": -0.15, "PBEsol": -0.16}, {"member": "bare Mo(110)", "note": "3d5/2 of surface Mo bonded to 10 Mo, and to O of the species", "r²SCAN": -0.05, "RPBE": -0.08, "PBEsol": -0.07}, {"member": "Mo(110), with half a layer of O in threefold hollows (2×1)", "note": "3d5/2 of surface Mo bonded to O and 10 Mo, and to O of the species", "r²SCAN": 0.25, "RPBE": 0.2, "PBEsol": 0.2}, {"member": "bare W(110)", "note": "4f7/2 of surface W bonded to 10 W, and to O of the species; its sort is unchecked against measurements", "r²SCAN": -0.03, "RPBE": -0.03, "PBEsol": -0.02}, {"member": "bare TiN(100)", "note": "2p3/2 of surface Ti bonded to 5 N, and to O of the species; its sort is unchecked against measurements", "r²SCAN": 0.85, "RPBE": 0.74, "PBEsol": 0.73}, {"member": "TiN(111), with a full layer of O in the places of the next N, and H on one O in three", "note": "2p3/2 of surface Ti bonded to 3 O, and to O of the species; its sort is unchecked against measurements", "r²SCAN": 1.26, "RPBE": 1.15, "PBEsol": 1.13}, {"member": "Si(100)-(2×1), with one H on each dimer atom", "note": "2p3/2 of surface Si bonded to H and 2 Si, and to O of the species; its sort is unchecked against measurements", "r²SCAN": 1.1, "HSE06": 1.07, "PBEsol": 0.93}, {"member": "amorphous SiO₂ with 4.1 OH per nm²", "note": "2p3/2 of surface Si bonded to 3 O, and to O of the species; its sort is unchecked against measurements", "r²SCAN": -0.58, "HSE06": -0.57, "PBEsol": -0.57}, {"member": "amorphous SiO₂ with 4.1 Si–CH₃ per nm²", "note": "2p3/2 of surface Si bonded to 2 O and C, and to O of the species; its sort is unchecked against measurements", "r²SCAN": -0.91, "HSE06": -0.9, "PBEsol": -0.82}], "agreement": {"margin": 0.1, "all methods": {"on_each_member's_sign": {"agree": 7, "disagree": 0, "too_close_to_tell": 3}, "on_each_pair's_order": {"agree": 42, "disagree": 0, "too_close_to_tell": 3}}, "PBEsol against r²SCAN": {"on_each_member's_sign": {"agree": 7, "disagree": 0, "too_close_to_tell": 3}, "on_each_pair's_order": {"agree": 42, "disagree": 0, "too_close_to_tell": 3}, "mean_difference": -0.044, "mean_absolute_difference_as_percent_of_the_mean_size": 12.3, "mean_absolute_difference_in_changes_between_members_as_percent_of_their_mean_size": 11.0}, "RPBE against r²SCAN": {"on_each_member's_sign": {"agree": 4, "disagree": 0, "too_close_to_tell": 3}, "on_each_pair's_order": {"agree": 18, "disagree": 0, "too_close_to_tell": 3}, "mean_difference": -0.0514, "mean_absolute_difference_as_percent_of_the_mean_size": 12.2, "mean_absolute_difference_in_changes_between_members_as_percent_of_their_mean_size": 8.0}, "HSE06 against r²SCAN": {"on_each_member's_sign": {"agree": 3, "disagree": 0}, "on_each_pair's_order": {"agree": 3, "disagree": 0}, "mean_difference": -0.00333, "mean_absolute_difference_as_percent_of_the_mean_size": 1.9, "mean_absolute_difference_in_changes_between_members_as_percent_of_their_mean_size": 2.0}}}, {"quantity": "O 1s binding energy from the clean face's vacuum level, in eV", "methods_and_checks": ["Plane-wave PAW DFT in VASP 6.6.1, as the difference of total energies with and without a core hole, corrected on a surface for the hole's periodic images. Each functional takes the same structure, which r²SCAN+rVV10 in our DFT code relaxed, mostly from a learned potential's proposal. Each element's binding energies are tied to one measured line, so the functionals' agreement on their size shows little, and it's their changes between members that test them. The runs have a frozen core, and on our test molecules r²SCAN's 2p shifts of Al, Si, P and S were on average 6 to 7% larger than all-electron PySCF's, by up to 0.6 eV, and some metals' were off by as large a share or more. A small shift whose initial- and final-state parts nearly cancel can be off by a larger one. A member with unlike atoms of an element gives the sort that its note names. Unless the quantity names an element, that atom can be of another element from one member to the next, as the one that binds comes first. Outside metals each face has its own zero, its vacuum level, so a change of binding energy between faces includes that of their potentials, and spectra wouldn't show it as it stands. Members can differ in their site and coverage, and their own records have the known errors."], "members": [{"member": "Si(100)-(2×1), with one H on each dimer atom", "note": "1s of O in OH, bonded to H, and to Si of the surface; its sort is unchecked against measurements", "r²SCAN": 536.84, "HSE06": 536.77, "PBEsol": 536.78}, {"member": "amorphous SiO₂ with 4.1 OH per nm²", "note": "1s of O in OH, bonded to H, and to Si of the surface; its sort is unchecked against measurements", "r²SCAN": 537.8, "HSE06": 537.81, "PBEsol": 537.75}, {"member": "amorphous SiO₂ with 4.1 Si–CH₃ per nm²", "note": "1s of O in OH, bonded to H, and to Si of the surface; its sort is unchecked against measurements", "r²SCAN": 537.39, "HSE06": 537.37, "PBEsol": 537.36}], "agreement": {"margin": 0.1, "all methods": {"on_each_member's_sign": {"agree": 3, "disagree": 0}, "on_each_pair's_order": {"agree": 3, "disagree": 0}}, "HSE06 against r²SCAN": {"on_each_member's_sign": {"agree": 3, "disagree": 0}, "on_each_pair's_order": {"agree": 3, "disagree": 0}, "mean_difference": -0.0267, "mean_absolute_difference_as_percent_of_the_mean_size": 0.0, "mean_absolute_difference_in_changes_between_members_as_percent_of_their_mean_size": 8.3}, "PBEsol against r²SCAN": {"on_each_member's_sign": {"agree": 3, "disagree": 0}, "on_each_pair's_order": {"agree": 3, "disagree": 0}, "mean_difference": -0.0467, "mean_absolute_difference_as_percent_of_the_mean_size": 0.0, "mean_absolute_difference_in_changes_between_members_as_percent_of_their_mean_size": 3.1}}}]}